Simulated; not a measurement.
{"material": "amorphous Zr₆₀Ti₄₀ oxide", "nominal_atomic_percent": {"O": 66.67, "Ti": 13.33, "Zr": 20.0}, "how_its_cells_were_made": "The learned potential PET-MAD-S 1.6 cooled 6 melts of about 100 atoms (starting temperature 3300 to 3900 K) at 72 to 86 K/ps, with its pressure corrected to DFT's, to 45% of their starting temperature, and then to 300 K in a few ps. VASP, in r²SCAN+rVV10 without spin, then relaxed each glass's atoms and volume at 0 K. Springs kept the hot anions from pairing. So fast a quench leaves more disorder than a real glass has, and the composition may really crystallise or unmix.", "cell": "Number 5 of 6. One cell's values scatter about the glass's.", "atoms_in_the_cell": {"O": 68, "Ti": 14, "Zr": 20}, "structure": {"method": "A learned potential's quench, last relaxed in r²SCAN+rVV10 by our DFT code.", "cubic_cell_side_angstrom": 10.712, "positions_angstrom": {"O": [[8.75, 6.68, 4.63], [10.4, 3.07, 9.24], [6.12, 3.86, 4.79], [6.05, 8.3, 1.48], [8.95, 7.3, 1.8], [1.26, 4.9, 5.32], [6.14, 0.63, 5.13], [3.89, 6.23, 4.96], [0.65, 3.97, 1.29], [8.6, 0.23, 5.08], [3.79, 4.44, 0.07], [0.35, 0.27, 5.48], [8.54, 1.01, 9.52], [0.76, 9.36, 1.55], [3.21, 9.14, 7.05], [1.77, 7.48, 5.71], [3.44, 9.39, 1.25], [3.8, 10.42, 9.51], [5.97, 1.1, 9.82], [9.52, 9.05, 9.57], [1.78, 4.43, 8.32], [0.74, 6.77, 0.3], [4.1, 2.44, 8.86], [6.05, 10.03, 7.71], [7.38, 9.67, 10.66], [10.55, 8.48, 4.13], [8.46, 9.65, 7.36], [1.89, 0.73, 2.25], [7.36, 1.12, 1.42], [6.44, 6.18, 3.91], [1.98, 6.92, 8.36], [8.25, 4.02, 8.14], [8.8, 1.51, 7.18], [3.34, 7.0, 10.6], [10.39, 6.28, 7.18], [3.7, 1.09, 6.83], [4.16, 5.84, 8.25], [0.47, 2.73, 6.68], [2.25, 9.77, 4.36], [8.45, 4.6, 2.86], [6.5, 5.9, 0.09], [0.32, 2.19, 3.75], [6.02, 3.46, 1.83], [5.59, 10.5, 2.53], [4.0, 1.78, 4.03], [3.15, 4.15, 3.09], [0.14, 0.47, 10.29], [1.37, 0.49, 7.84], [7.26, 8.85, 3.85], [6.31, 1.86, 7.32], [4.49, 8.78, 4.02], [1.99, 2.07, 10.17], [4.11, 1.14, 1.0], [5.36, 8.36, 9.75], [0.12, 5.65, 3.18], [8.21, 2.24, 3.61], [9.17, 4.12, 5.61], [9.59, 5.87, 9.72], [2.2, 7.31, 2.79], [7.5, 6.79, 8.54], [6.58, 3.54, 9.77], [1.73, 8.95, 9.91], [9.17, 10.13, 2.61], [4.68, 6.45, 2.22], [9.66, 1.88, 1.28], [0.32, 8.99, 7.42], [8.61, 4.17, 0.48], [3.45, 3.64, 6.4]], "Ti": [[0.28, 2.54, 0.06], [5.2, 6.97, 0.5], [1.9, 8.0, 1.11], [2.97, 5.42, 9.5], [1.61, 9.84, 6.44], [7.5, 2.32, 8.74], [4.84, 0.72, 8.29], [7.77, 5.24, 9.56], [7.85, 4.96, 4.47], [7.38, 0.27, 6.53], [8.92, 8.18, 3.33], [5.82, 7.8, 3.24], [2.98, 7.74, 4.33], [8.02, 2.89, 1.82]], "Zr": [[2.8, 5.6, 6.56], [9.06, 10.67, 0.56], [7.36, 8.73, 8.85], [0.11, 7.47, 9.01], [10.23, 4.28, 7.58], [9.73, 2.02, 5.28], [4.91, 2.37, 5.64], [5.45, 10.21, 0.49], [0.49, 10.5, 3.44], [2.16, 0.11, 0.22], [2.28, 2.39, 7.85], [3.69, 0.08, 3.1], [10.07, 0.03, 8.27], [3.43, 8.39, 8.87], [9.92, 5.58, 1.23], [1.24, 3.97, 3.34], [7.34, 0.34, 3.44], [0.01, 6.55, 5.11], [5.03, 4.68, 3.16], [4.91, 2.79, 0.07]]}}, "density": {"method": "The volume that VASP's r²SCAN+rVV10 gave after the learned potential's quench.", "known_error": "It was 4% from the measured density (root mean square) in 45 oxide glasses and dense films.", "g_per_cm3": 4.84}, "thermal_conductivity": {"method": "Calculated by the harmonic theory of Allen and Feldman, in r²SCAN+rVV10 without spin, by our plane-wave PAW DFT code. That relaxed the cell's atoms again at its volume, to 0.003 eV/Å, and found its force constants by perturbation theory, at 500 eV and Γ. They were interpolated to 4×4×4 wavevectors, with the long-ranged forces of the Born charges. A mode's diffusivity sums its couplings to the others by the heat flux, and we gave that sum's delta function a Gaussian's standard deviation of 1.2 meV, which is four spacings of the lower half of the modes. The modes have Bose–Einstein statistics, and the structure is frozen at every temperature. Anharmonicity, the long free paths of sound waves, any electrons' heat and a film's interfaces are left out.", "known_error": "It usually reads low, and it failed its check on films. For about 55 bulk oxide glasses at room temperature, it gave a median 0.8 of the measured value, and 0.65 to 1.1 for eight in ten. About a quarter of those were measured as diffusivities, which we multiplied by our own heat capacities. For 19 oxide and nitride films the median was 0.8 too, but that range was 0.5 to 1.6, and it predicted the changes between one laboratory's films no better than assuming none. In–Zn and In–Ga–Zn oxides read 0.45 to 0.75, and no oxide of Hf or Zr could be checked. Other temperatures are nearly unchecked, and the cold values can be much lower still, as Si₃N₄'s was at 100 K.", "at_300_k_w_per_m_k": 1.02, "along_x_y_and_z_at_300_k_w_per_m_k": [1.08, 1.02, 0.962], "by_temperature_w_per_m_k": {"100 K": 0.461, "150 K": 0.673, "200 K": 0.83, "250 K": 0.941, "300 K": 1.02, "400 K": 1.12, "500 K": 1.17, "600 K": 1.21}}, "dielectric_response": {"method": "Perturbation theory in r²SCAN+rVV10 by our DFT code, on a shifted 2×2×2 mesh, with the ions' part from the harmonic modes at Γ. One soft mode can dominate that part in a cell.", "known_error": "These weren't themselves checked against measurements. In 356 oxide cells both constants were a median 2% above those of a method in VASP, whose static constant erred by about 25% against measured oxides. That one was 1.6 to 1.8 times too high for five of nine films with much La or Zr, and only 0.4 to 0.6 of the four highest measured constants, those of Nb₂O₅, SrTa₂O₆, LaLuO₃ and a bismuth borate.", "electronic_dielectric_constant": 4.97, "static_dielectric_constant": 24.9, "mean_born_charges_e": {"O": -2.55, "Ti": 4.85, "Zr": 5.28}}, "run_times": ["r²SCAN+rVV10 relaxation, perturbation theory with a field and Allen–Feldman sums in our DFT code (102 atoms): 560 s on 16 vCPUs (AMD EPYC)."]}